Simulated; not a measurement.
{"formula": "Sm2Co(SO4)2(TeO3)2", "space_group": "P-1", "property": "refractive index and optical absorption", "method": {"name": "r²SCAN+U by independent particles, moved to HSE06's gap, without excitons, local fields, phonons or spin–orbit coupling", "program": "our DFT code", "known_error": "We have no test on magnets or with 4f electrons held in the core, and in our tests on 54 other crystals with direct gaps over 1.2 eV, it missed the refractive index measured below the gap by 3% on average."}, "notes": ["In a magnet one shift for all transitions is crude, and those within an ion's own shell, which colour many such crystals, are missing. If p, d or f levels of Te form a band edge, spin–orbit coupling mixes them, which can brighten a weak or forbidden transition, though not one that parity forbids, and can shrink the spread between polarisations. The 4f electrons of Sm are held in the core, so every transition from or to them is missing, and the real crystal can absorb light below these onsets.", "The onsets share the error of HSE06's gap. In our tests on 44 magnetic insulators of 3d metals, HSE06 missed the measured gap, mostly an edge of absorption, by 0.7 eV on average, and was usually too wide.", "Coordinates of k are in the reciprocal axes of the conventional cell.", "The remaining notes are on the crystal's structure and ground state.", "Sm is calculated as trivalent, with its 4f electrons held in the core, so their moment and levels are left out. Its PAW file is pslibrary's, regenerated with an added f projector that was set by agreement with VASP.", "Sm's empty 4f level may really lie below the conduction band, and narrow the gap.", "VASP's runs for spin–orbit coupling didn't start from the ground state's filling of the orbitals, and with a U they may have ended in others.", "In our tests on oxides, the gap in r²SCAN with a U missed measured ones by 0.5 eV on average, and was about as often too wide as too narrow.", "The ground state's values with spin–orbit coupling are our DFT code's without it, plus the changes that VASP finds in r²SCAN+U, since our DFT code can't add it with our PAW files that hold 4f electrons in the core.", "r²SCAN+U can choose the wrong magnetic order, or give one to a crystal that really has none."], "caution": "The crystal's structure or ground state is in some doubt; see the notes after the results.", "structure": {"cell": {"a": 5.333, "b": 7.908, "c": 8.184, "alpha": 64.69, "beta": 72.67, "gamma": 86.44}, "sites": [["Sm", "2i", 0.0861, 0.2503, 0.5179], ["Co", "1a", 0, 0, 0], ["Te", "2i", 0.4808, 0.7313, 0.1572], ["S", "2i", 0.2239, 0.7528, 0.7519], ["O", "2i", 0.0791, 0.5945, 0.7616], ["O", "2i", 0.1234, 0.778, 0.9273], ["O", "2i", 0.1789, 0.9213, 0.5875], ["O", "2i", 0.2524, 0.9234, 0.1646], ["O", "2i", 0.2535, 0.5655, 0.3926], ["O", "2i", 0.2798, 0.1913, 0.7556], ["O", "2i", 0.4928, 0.2752, 0.2827]], "relaxed_in": "r²SCAN+U (U = 2.3 eV on Co)", "starting_structure": "a calculated one from the Materials Project"}, "values": {"refractive_index_at_long_wavelengths": 1.81, "electronic_permittivity": 3.29, "refractive_index_at_589_nm": 1.84, "refractive_index_at_589_nm_by_polarisation": {"at 31° from c": 1.78, "at 57° from b": 1.86, "at 25° from a": 1.88}, "birefringence_at_long_wavelengths": 0.083, "birefringence_at_589_nm": 0.092, "abbe_number": 43, "onset_of_direct_absorption_at_1_per_μm_eV": 5.13, "onset_above_band_gap_eV": 0.45, "onset_of_direct_absorption_at_10_per_μm_eV": 5.97, "direct_absorption_at_589_nm_per_μm": 0, "efficiency_of_an_ideal_solar_cell_0.5_μm_thick_by_direct_absorption_percent": 0.0}, "ground_state": {"method": "r²SCAN+U", "program": "our DFT code", "energy_above_hull_meV_per_atom": 0, "magnetic_order_without_4f_moments": "ferromagnetic", "kind_of_order_is_decided_in_this_method": false}, "notes_on_the_results": {"notes": ["Every transition is moved up by 1.04 eV, which makes the least direct gap 4.76 eV, as in HSE06. The band gap in HSE06 is 4.69 eV, and without phonons nothing is absorbed between the two.", "The transition across r²SCAN+U's least direct gap, at the zone-boundary point k = (0.5, 0, 0.5), is forbidden or nearly so: its Kane energy 2|p|²/m is under 0.01 eV. The first transition at that point whose mean Kane energy is 1 eV or more lies 1.51 eV higher.", "Direct absorption that is under 1 per μm, but can still matter in a thick piece, begins at the least direct gap of 4.76 eV.", "Some polarisation reaches 1 per μm at 5.09 eV, and at 5.75 eV all of them do, a spread of 0.66 eV. The first polarisation lies at 56° from b and the last at 19° from c, 73° apart.", "Up to 12 eV, the mean ε₂, smoothed, has peaks of 3.0 at 7.3 eV, 3.4 at 9.0 eV and 3.5 at 10.7 eV.", "The remaining notes are on the crystal's structure and ground state.", "The magnetic order is undecided, since the lowest states are too close to rank with confidence.", "The gap depends on the order: in r²SCAN+U and on the same k-points, another state, with opposed spins and no net moment, has a gap that is 0.08 eV wider."]}, "run_times": {"this_property": ["Our DFT code, HSE06 single point with band energies (21 atoms, 24 k-points, bands at 6 k-points, spin-polarised): 10 min on 16 vCPUs (AMD EPYC).", "Our DFT code, r²SCAN+U single point with independent-particle optics, 2 runs (21 atoms, 160 k-points, spin-polarised): 3.1 min (1 k-point for the optics, 52 empty bands) and 17 min (79 empty bands) on 16 vCPUs (AMD EPYC).", "Together these used 8.1 vCPU-hours."]}}